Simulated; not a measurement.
{"formula": "C20H19Br", "space_group": "Pc", "property": "Bader charges", "method": {"name": "r²SCAN+rVV10, with Bader's analysis of the density", "program": "our DFT code", "known_error": "In our tests on over 100 crystals, our DFT code's and VASP's mean charges of an element differed by 0.01 e in the median, and by about 0.3 e at most, in perchlorates, where our DFT code's match a calculation with all the electrons."}, "notes": ["Sites are numbered by element in the order of the structure's list, and are given only where an element's atoms differ by 0.05 e or more.", "A Bader charge is not an oxidation state: in a salt it's usually smaller, and in an alloy it also counts how the atoms share the space.", "Our own script averages the atoms' charges, and gives any maximum of the density on a bond between two like atoms of a non-metal or metalloid to those atoms.", "The remaining notes are on the crystal's structure and ground state.", "In a crystal of molecules, the gap in r²SCAN+rVV10 was typically 35 to 45% narrower than by G₀W₀ in our tests."], "structure": {"cell": {"a": 5.882, "b": 15.719, "c": 9.314, "beta": 120.54}, "sites": [["C", "2a", 0, 0.0184, 0], ["C", "2a", -0.0049, 0.2654, 0.4173], ["C", "2a", 0.1017, 0.0976, 0.9531], ["C", "2a", 0.1904, 0.1325, 0.5705], ["C", "2a", 0.2082, 0.0475, 0.5867], ["C", "2a", 0.3156, 0.4384, 0.6739], ["C", "2a", 0.3417, 0.3865, 0.8021], ["C", "2a", 0.4754, 0.4276, 0.6056], ["C", "2a", 0.4873, 0.2133, 0.3196], ["C", "2a", 0.5257, 0.3209, 0.8594], ["C", "2a", 0.5267, 0.2912, 0.2647], ["C", "2a", 0.6584, 0.362, 0.6644], ["C", "2a", 0.6862, 0.3061, 0.7902], ["C", "2a", 0.6991, 0.1607, 0.4201], ["C", "2a", 0.7711, 0.1425, 0.0227], ["C", "2a", 0.7827, 0.3177, 0.3161], ["C", "2a", 0.872, 0.236, 0.8344], ["C", "2a", 0.8935, 0.0572, 0.1066], ["C", "2a", 0.9105, 0.1673, 0.9303], ["C", "2a", 0.9577, 0.1849, 0.4675], ["H", "2a", 0.0579, 0.0676, 0.2337], ["H", "2a", 0.1216, 0.0886, 0.8437], ["H", "2a", 0.1943, 0.2864, 0.458], ["H", "2a", 0.2177, 0.3961, 0.8558], ["H", "2a", 0.2985, 0.1132, 0.0584], ["H", "2a", 0.2894, 0.1939, 0.2855], ["H", "2a", 0.3735, 0.1682, 0.6394], ["H", "2a", 0.4033, 0.0217, 0.6735], ["H", "2a", 0.3596, 0.3315, 0.186], ["H", "2a", 0.4553, 0.4684, 0.5061], ["H", "2a", 0.5411, 0.2814, 0.9589], ["H", "2a", 0.5591, 0.1359, 0.9338], ["H", "2a", 0.6635, 0.1021, 0.4666], ["H", "2a", 0.7532, 0.0153, 0.1158], ["H", "2a", 0.7794, 0.3524, 0.6086], ["H", "2a", 0.7906, 0.1902, 0.1137], ["H", "2a", 0.8173, 0.3794, 0.2783], ["H", "2a", 0.8338, 0.0083, 0.3865], ["H", "2a", 0.9873, 0.2387, 0.7729], ["Br", "2a", 0.0464, 0.477, 0.0841]], "relaxed_in": "r²SCAN+rVV10", "starting_structure": "a measured one from the Crystallography Open Database"}, "values": {"mean_charges_e": {"C": -0.04, "H": 0.04, "Br": -0.1}, "charges_of_unlike_sites_e": {"C1": 0.05, "C2": -0.06, "C3": -0.01, "C4": -0.06, "C5": -0.08, "C6": -0.13, "C7": -0.01, "C8": 0.0, "C9": -0.05, "C10": -0.04, "C11": -0.05, "C12": -0.04, "C13": -0.01, "C14": -0.05, "C15": -0.01, "C16": -0.05, "C17": -0.04, "C18": 0.01, "C19": -0.06, "C20": -0.02, "H1": 0.01, "H2": 0.03, "H3": 0.06, "H4": 0.08, "H5": 0.02, "H6": 0.05, "H7": 0.05, "H8": 0.02, "H9": 0.06, "H10": 0.08, "H11": 0.06, "H12": 0.03, "H13": 0.04, "H14": 0.0, "H15": 0.07, "H16": 0.04, "H17": 0.06, "H18": 0.0, "H19": 0.04}, "mean_basin_volumes_Å3": {"C": 10.5, "H": 6.4, "Br": 37.0}}, "ground_state": {"method": "r²SCAN+rVV10", "program": "our DFT code", "energy_above_hull_meV_per_atom": 152, "magnetic_order": "none"}, "notes_on_the_results": {"notes": ["The remaining notes are on the crystal's structure and ground state.", "Its volume ends 6% smaller than in the measured structure from which it began. The calculation leaves out thermal and zero-point expansion."]}, "run_times": {"this_property": ["Our DFT code, r²SCAN+rVV10 single point with Bader charges (80 atoms, 56 k-points): 31 s on 16 vCPUs (AMD EPYC)."]}}